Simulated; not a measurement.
{"formula": "Ni(ClO4)2", "space_group": "R-3", "property": "effective masses", "method": {"name": "r²SCAN+rVV10 without spin–orbit coupling or phonons, as the bare bands' conductivity masses, averaged over each edge's carriers at 300 K", "program": "The DFT code and BoltzTraP2 26.3.1", "known_error": "We have no test on magnets or on bands as narrow as its electrons' and holes', whose masses depend strongly on the functional, and whose real carriers often hop as small polarons."}, "notes": ["A carrier's mass is the harmonic mean over directions.", "The distance to the next band is the least at one k-point, among the states within 0.1 eV of the edge.", "A density-of-states mass is that of one band with both spins which would hold as many carriers.", "The moments are held in their order, which a real crystal may have lost at 300 K. Another order, even of nearly the same energy, can halve or double a heavy mass.", "Values are capped at 50 mₑ. A heavier mass is only rough, and the interpolation's noise can make it far too light.", "Coordinates of k are in the reciprocal axes of the conventional cell.", "The remaining notes are on the crystal's structure and ground state.", "Without a U, the gap in r²SCAN+rVV10 of a compound with moments on an open d shell can be several times too narrow.", "r²SCAN+rVV10 can choose the wrong magnetic order, or give one to a crystal that really has none."], "caution": "Some of these results are doubtful; see the notes after them.", "structure": {"cell": {"a": 4.725, "c": 20.99}, "sites": [["Ni", "3a", 0, 0, 0], ["Cl", "6c", 0, 0, 0.2512], ["O", "6c", 0, 0, 0.1842], ["O", "18f", 0.0132, 0.2968, 0.7243]], "relaxed_in": "r²SCAN+rVV10", "starting_structure": "a calculated one from the Materials Project"}, "values": {"electron_mass_mₑ": 30, "electron_masses_by_direction_mₑ": {"in the ab plane": 28, "along c": 37}, "electron_density_of_states_mass_mₑ": 24, "effective_density_of_conduction_states_at_300_K_per_cm3": 2.9e+21, "conduction_bottom_at": "near k = (0.17, 0.1, 0.5)", "distance_to_the_next_conduction_band_of_its_spin_eV": 0.0, "distance_to_the_conduction_bottom_of_the_other_spin_eV": 2.62, "hole_mass_mₑ": 38, "hole_masses_by_direction_mₑ": {"in the ab plane": 26, "along c": "over 50"}, "hole_density_of_states_mass_mₑ": 27, "effective_density_of_valence_states_at_300_K_per_cm3": 3.4e+21, "valence_top_at": "near k = (0.55, −0.26, 0.17)", "distance_to_the_next_valence_band_of_its_spin_eV": 0.17, "distance_to_the_valence_top_of_the_other_spin_eV": 0.12}, "ground_state": {"method": "r²SCAN+rVV10", "program": "dft", "energy_above_hull_meV_per_atom": 164, "magnetic_order": "ferromagnetic", "kind_of_order_is_decided_in_this_method": false}, "notes_on_the_results": {"notes": ["Holes, whose edge lies at a point near k = (0.55, −0.26, 0.17): 26.1 mₑ in the ab plane and 570 along c, with a harmonic mean of 38.3. Their density-of-states mass, that of one band with both spins which would hold as many carriers as all their valleys do, is 26.5 mₑ. At the edge's own wavevector, the next band of its spin lies 0.25 eV lower. Among the states within 0.1 eV of the edge, that vertical distance falls to about 0.17 eV. The other spin's edge lies about 0.12 eV lower.", "HSE06 puts the valence top at zone-boundary point k = (0, 0.5, 1), so the holes' masses may differ from these.", "The gap of these bands, 3.09 eV, is well under HSE06's, 5.51, but HSE06 can overstate the gaps of such compounds, so either may be the nearer.", "The remaining notes are on the crystal's structure and ground state.", "The magnetic order is undecided, since the lowest states are too close to rank with confidence."]}, "run_times": {"this_property": ["r²SCAN+rVV10 single point with band energies, 5 runs (11 atoms, 338 k-points, spin-polarised): from 6 s (bands at 2 k-points) to 22 s (bands at 320 k-points) on 16 vCPUs (AMD EPYC), summing to 82 s.", "BoltzTraP2, band interpolation and Boltzmann transport (11 atoms, 7 bands, 338 irreducible k-points): 8 s on 4 vCPUs (Intel Xeon).", "Together these used 22 vCPU-minutes."]}}